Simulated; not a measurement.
{"formula": "Sr2Sn(OH)8", "space_group": "P2_1/c", "property": "spin–orbit splittings at the band edges", "method": {"name": "r²SCAN with spin–orbit coupling", "program": "dft", "known_error": "In our tests on 11 semiconductors with no atom heavier than tellurium, r²SCAN's split-off energies were typically 5% under the measured ones (in Carrier and Wei, arXiv:cond-mat/0403409), while its gaps are usually too narrow, and its spin splittings have had only one test against measurement (Sakano et al., arXiv:1205.3005)."}, "notes": ["The bands, and so the gap, were made self-consistent with spin–orbit coupling, with no atom moved.", "The crystal has an inversion, which with time reversal keeps every level twofold, so no band's spins are split.", "Coordinates of k are in the reciprocal axes of the conventional cell.", "The remaining notes are on the crystal's structure and ground state.", "The gap in r²SCAN+rVV10 is typically 20 to 30% too narrow, by our tests."], "caution": "The crystal's structure or ground state is in some doubt; see the notes after the results.", "structure": {"cell": {"a": 6.816, "b": 10.601, "c": 5.824, "beta": 115.85}, "sites": [["Sr", "4e", 0.2915, 0.1187, 0.6463], ["Sn", "2a", 0, 0, 0], ["O", "4e", 0.0901, 0.1775, 0.9252], ["O", "4e", 0.1021, 0.5726, 0.2418], ["O", "4e", 0.3058, 0.5203, 0.7881], ["O", "4e", 0.4356, 0.7347, 0.4409], ["H", "4e", 0.0417, 0.7237, 0.6792], ["H", "4e", 0.2221, 0.6327, 0.3383], ["H", "4e", 0.3267, 0.6082, 0.8518], ["H", "4e", 0.5738, 0.2098, 0.2237]], "relaxed_in": "r²SCAN+rVV10", "starting_structure": "a calculated one from the Materials Project"}, "values": {"r²SCAN_gap_without_the_coupling_eV": 4.63, "r²SCAN_gap_with_the_coupling_eV": 4.62, "valence_top_at": "zone-boundary point k = (0.5, 0, 0)", "conduction_bottom_at": "Γ", "valence_spin_splitting_meV": 0, "valence_spin_splitting_coefficient_α_eV_Å": 0, "conduction_spin_splitting_meV": 0, "conduction_spin_splitting_coefficient_α_eV_Å": 0}, "ground_state": {"method": "r²SCAN+rVV10", "program": "dft", "energy_above_hull_meV_per_atom": 38, "magnetic_order": "none"}, "notes_on_the_results": {"notes": ["Without the coupling, neither edge is a threefold level that lies clear of the other bands, so no split-off energy is given.", "The remaining notes are on the crystal's structure and ground state.", "The crystal's relaxation moved far from the starting structure.", "The crystal lies 38 meV per atom above another structure of this formula, a measured one (COD 1522227) in space group P2_1/c too but with its atoms arranged differently."]}, "run_times": {"this_property": ["r²SCAN single point (38 atoms, 32 k-points): 14 s on 4 vCPUs (AMD EPYC).", "r²SCAN single point (38 atoms, 108 k-points): 14 s on 16 vCPUs (AMD EPYC).", "r²SCAN single point with band energies, 2 runs (38 atoms, 32 k-points): 7 s (bands at 11 k-points) and 17 s (bands at 75 k-points) on 16 vCPUs (AMD EPYC).", "r²SCAN+SOC single point with band energies (38 atoms, 32 k-points, with a search for the band edges over many further k-points): 17 s on 16 vCPUs (AMD EPYC).", "Together these used 16 vCPU-minutes."]}}